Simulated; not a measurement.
{"formula": "Sr3Al2P4", "space_group": "C2/c", "property": "point defect", "of": {"defect": "P vacancy", "site": ["P", "8f", 0.1608, 0.0789, 0.5789]}, "method": {"name": "DD-RSH-CAM supercell at one k-point, with the atoms held where r²SCAN left them after a search in PBEsol, and corrected for its size", "program": "VASP 6.6.1, with our DFT code for the band gap and the permittivities, and pydefect 0.10.1 for the correction", "known_error": "Seven anion vacancies' levels were 0.2 eV from measured ones on average."}, "notes": ["The remaining notes are on the crystal's structure and ground state.", "The gap in r²SCAN is typically 20 to 30% too narrow, by our tests."], "caution": "Some of these results are doubtful; see the notes after them.", "values": {"host_band_gap_eV": 2.18, "stable_charges": [3, 2, 1, 0, -1], "transition_levels": [{"charges": "+3/+2", "above_valence_band_eV": 0.4, "below_conduction_band_eV": 1.78}, {"charges": "+2/+1", "above_valence_band_eV": 0.57, "below_conduction_band_eV": 1.61}, {"charges": "+1/0", "above_valence_band_eV": 1.6, "below_conduction_band_eV": 0.57}, {"charges": "0/-1", "above_valence_band_eV": 1.79, "below_conduction_band_eV": 0.38}]}, "structure": {"cell": {"a": 13.199, "b": 10.184, "c": 6.682, "beta": 91.21}, "sites": [["Sr", "4e", 0, 0.0983, 0.25], ["Sr", "8f", 0.1226, 0.3692, 0.5427], ["Al", "8f", 0.2051, 0.1231, 0.9197], ["P", "8f", 0.1186, 0.3225, 0.0237], ["P", "8f", 0.1608, 0.0789, 0.5789]], "relaxed_in": "r²SCAN", "starting_structure": "a calculated one from the Materials Project"}, "ground_state": {"method": "r²SCAN", "program": "our DFT code", "energy_above_hull_meV_per_atom": 0, "magnetic_order": "none"}, "notes_on_the_results": {"notes": ["Charges from +3 to −1 were calculated, in a supercell of 54 atoms whose images lie 10.2 Å apart. There, at one mean-value k-point, away from Γ, VASP relaxed 14 defect structures with PBEsol, and then, with r²SCAN, the best at each charge that the defect held. A relaxation stops, often at its first step in the second functional, once it is predicted to gain under 4 meV more in the first or 8 meV in the second, and that gain is counted. One that runs out of steps may have up to 50 meV left. The size correction (after Kumagai and Oba) uses a static permittivity of 13.3 to 17.2 by axis. Of two sites it is on the one that is lowest at a charge of +3, by 0.55 eV in PBEsol. Its other charges were started only there, and on another site its levels may differ.", "VASP then ran DD-RSH-CAM on five of the defect's structures and on the perfect cell, with the atoms held. Those are the states that were stable in r²SCAN or might become so, and the hybrid hasn't tested any other charge. The valence-band top is the perfect cell's highest level, moved by r²SCAN's step from its k-point to the true top, and the gap of 2.2 eV is DD-RSH-CAM's by our DFT code. DD-RSH-CAM's share of exact exchange falls from 100% at short range to 14% at long range, which is the inverse of the crystal's electronic permittivity, and is half way between at 0.4 Å.", "As the Fermi level rises through the gap, the defect's charge goes from +3 to +2, then +1, then 0, then −1. (+3/+2) lies 0.40 eV above the valence-band top and 1.78 eV below the conduction-band bottom. (+2/+1) lies 0.57 eV above the valence-band top and 1.61 eV below the conduction-band bottom. (+1/0) lies 1.60 eV above the valence-band top and 0.57 eV below the conduction-band bottom. (0/−1) lies 1.79 eV above the valence-band top and 0.38 eV below the conduction-band bottom.", "Counting from the valence-band top, the study from r²SCAN's energies, in HSE06's gap of 2.0 eV, has (+3/+2) at 0.25 eV; (+2/+1) at 0.49 eV; (+1/0) at 1.48 eV; (0/−1) at 1.76 eV. That puts (+3/+2) 1.72 eV, (+2/+1) 1.49 eV, (+1/0) 0.49 eV and (0/−1) 0.21 eV below HSE06's conduction-band bottom.", "At a charge of +3, its 2 nearest Al (at first 2.39 Å away) move about 0.55 Å outwards. At a charge of +2, with one unpaired electron and 44% of the atoms' spin on one P, one Al and two Sr, its 2 nearest Al (at first 2.39 Å away) move about 0.25 Å outwards. At a charge of +1, its 2 nearest Al (at first 2.39 Å away) move about 0.1 Å inwards. At a charge of 0, with one unpaired electron and 43% of the atoms' spin on two Al, its 2 nearest Al (at first 2.39 Å away) move about 0.05 Å inwards. At a charge of −1, its 2 nearest Al (at first 2.39 Å away) move about 0.1 Å inwards.", "The charges +2 and 0 are stable by 0.09 eV at most, which is within this method's error, so they may not all be stable.", "The remaining notes are on the crystal's structure and ground state.", "Learned potentials relaxed some other structures of this formula and put them higher, and DFT didn't calculate them, so one may still be lower."]}, "run_times": {"this_property": ["Our DFT code, r²SCAN DFPT permittivity and Born charges with their ground state (18 atoms, 32 k-points, further k-points of its own for the field's response): 74 s on 16 vCPUs (AMD EPYC).", "Our DFT code, RPA@r²SCAN dielectric matrix at one q-point with its ground state (18 atoms, 2 k-points, 1,873 empty bands, 150 eV screening cutoff): 69 s on 16 vCPUs (AMD EPYC).", "Our DFT code, DD-RSH-CAM single point (18 atoms, 36 k-points): 90 s on 32 vCPUs (AMD EPYC).", "Our DFT code, r²SCAN single point (18 atoms, 24 k-points): 9 s on 4 vCPUs (AMD EPYC).", "Our DFT code, HSE06 single point (18 atoms, 36 k-points): 84 s on 32 vCPUs (AMD EPYC).", "Our DFT code, r²SCAN single point with band energies (18 atoms, 50 k-points, bands at 4 k-points): 13 s on 4 vCPUs (AMD EPYC).", "Our DFT code, r²SCAN DFPT Γ-point phonons, permittivity and Born charges with their ground state (18 atoms, 32 k-points, further k-points of its own for the field's response): 81 s on 16 vCPUs (AMD EPYC).", "pydefect, finite-size charge corrections, 19 runs: 2 to 3 s each on 4 vCPUs, summing to 44 s.", "Its runs, timed or not, include those on the perfect crystal, and the semilocal search for the defect's structures."]}}